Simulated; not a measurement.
{"formula": "CsAgS", "space_group": "Cmcm", "property": "Bader charges", "method": {"name": "r²SCAN+rVV10, with Bader's analysis of the density", "program": "our DFT code", "known_error": "In our tests on over 100 crystals, our DFT code's and VASP's mean charges of an element differed by 0.01 e in the median, and by about 0.3 e at most, in perchlorates, where our DFT code's match a calculation with all the electrons."}, "notes": ["A Bader charge is not an oxidation state: in a salt it's usually smaller, and in an alloy it also counts how the atoms share the space.", "Our own script averages the atoms' charges, and gives any maximum of the density on a bond between two like atoms of a non-metal or metalloid to those atoms.", "The remaining notes are on the crystal's structure and ground state.", "r²SCAN+rVV10 puts Cu's and Ag's filled d levels too high, so such a compound's gap is typically 0.6 to 1.1 eV too narrow, and can close."], "structure": {"cell": {"a": 6.958, "b": 8.646, "c": 6.395}, "sites": [["Cs", "4c", 0, 0.376, 0.25], ["Ag", "4a", 0, 0, 0], ["S", "4c", 0, 0.7987, 0.25]], "relaxed_in": "r²SCAN+rVV10", "starting_structure": "a calculated one from the Open Quantum Materials Database"}, "values": {"mean_charges_e": {"Cs": 0.78, "Ag": 0.18, "S": -0.97}, "mean_basin_volumes_Å3": {"Cs": 36.0, "Ag": 27.8, "S": 32.4}}, "ground_state": {"method": "r²SCAN+rVV10", "program": "our DFT code", "energy_above_hull_meV_per_atom": 0, "magnetic_order": "none"}, "notes_on_the_results": {"notes": ["The remaining notes are on the crystal's structure and ground state.", "An estimate puts this formula's other structure higher. It rests on a stored DFT result in our DFT code's r²SCAN, shifted by a fit to the scale of our DFT code's r²SCAN+rVV10. Only the shift depends on a structure that a learned potential relaxed."]}, "run_times": {"this_property": ["Our DFT code, r²SCAN+rVV10 single point with Bader charges (6 atoms, 192 k-points): 24 s on 4 vCPUs (Intel Xeon)."]}}